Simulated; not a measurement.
{"fragment": "HCl", "formula": "HCl", "covered_by": "Cl*, 11 in the cell, or 9.5 a nm²", "face": "NiSi₂(111)", "about": "Part of a network of reactions for the thermal atomic layer deposition of NiSi2 on itself. The slab was cut from the crystal at rev-vdW-DF2's lattice (a = 5.437 Å), and is 10.9 Å thick, with its lowest 50% of atoms held and Si outermost. In rev-vdW-DF2 it had the lowest surface energy of 18 endings of 9 low-index faces that aren't polar, each in its smallest cell, at chemical potentials midway between those of the film's equilibria with its two neighbouring solids. In rev-vdW-DF2's tests of this slab with Cl, CO and an adatom, a finer k-mesh than the energies' moved an energy of adsorption by up to 0.02 eV (2.5%), a wider cell (where the site was the same) by 0.009 eV (1.1%), and more held layers by 0.01 eV (1.2%), where the percentages are of those energies' mean size.", "method": "Plane-wave PAW DFT in our DFT code. rev-vdW-DF2 made the structures and vibrations, from starts that learned potentials proposed, and r²SCAN+rVV10, optB88-vdW and RPBE are single points on those structures. optB88-vdW is close kin to rev-vdW-DF2, so their agreement shows little. RPBE has no dispersion, so it binds large fragments too weakly, to the slab and to each other. A star marks what is adsorbed. Energies are electronic, with no zero-point energy unless they say so. PET-MAD ran with D3 dispersion. The slab is Ni36Si72, with its lowest 54 atoms held, in a cell of 1.15 nm² by 30 Å, with a dipole correction. Its k-mesh is 2×2 shifted for structures and 3×3 shifted for energies, which are extrapolated from a Gaussian smearing of 0.2 eV. Each energy had a search for lower electronic states. rev-vdW-DF2's also tested for a magnet, and the other methods have spin only where it found one. In a bond or a structure the slab's atoms are marked (s) and the layer's (l), and z is from the slab's highest atom under the layer alone. Atoms count as bonded within 1.22 times the sum of their covalent radii plus 0.1 Å, and hollows of different stacking aren't told apart. Wavenumbers are with the slab held still, so by the reduced mass the stretch of a bond to one of its atoms is too low, by up to about half where that atom is much the lighter. The layer is held still too, so the stretch of a heavy atom's bond to one of its light atoms can be several times too low. The layer's copies are spectators, and whatever the equation names is added to them. Every structure has that same count, which stay whole on the slab but are arranged anew, and its energy is taken against the layer alone, as its own search arranged it, which needn't be the lowest way. What is added can squeeze the spectators into the rest of a small cell, which can cost more than on a wide face at this coverage. Only a metal atom that is added, bare or in a complex, may bond to spectators, and not if one of its ligands is their like. Any other bond to one counts as another species, and so as another step. Whether such a layer would form, or last at a process's temperature, isn't tested here.", "the_layer_alone_in_rev-vdW-DF2": {"copies_by_their_bonds": {"Cl to 1 Si": 9, "Cl to 1 Ni and 1 Si": 2}, "it_rebuilds_the_face": "It moves atoms of the slab by up to about 1.1 Å."}, "known_errors": ["Against 9 binding energies of H, O and small molecules on Ru, Rh and Ir, derived from measurements, the mean absolute error was 0.33 eV (29% of the mean size) in rev-vdW-DF2, 0.49 (43%) in r²SCAN+rVV10, 0.33 (29%) in optB88-vdW and 0.29 (25%) in RPBE. In rev-vdW-DF2, all of them were too strong. RPBE's error is mostly that of NH₃ and two alkanes, which it binds too weakly or not at all. In rev-vdW-DF2, 7 differences between them of over 0.2 eV (0.61 on average) were 25% off, and 100% had the right sign. So rev-vdW-DF2 missed our pass mark (0.2 eV and 25%, with differences under 50% off and 85% right in sign). Trends between faces are barely tested. No measured case had a halogen, a precursor or a large ligand, or was on Mo or a compound.", "That check is of clean faces. Among spectators only two values were checked, water's binding among O on Ru and CO's barrier to burning among O on Rh (with 0.44 of a layer, against the measured 0.5), and the mean absolute error was 0.18 eV (20% of the mean size) in rev-vdW-DF2, 0.33 (37%) in r²SCAN+rVV10, 0.18 (21%) in optB88-vdW and 0.27 (30%) in RPBE. These are too few for a pass.", "A lower arrangement may exist. A fragment that is no step's reactant has seldom had such a start.", "Of 161 random states and tops on covered faces, a search twice as long from another seed found one lower by over 0.1 eV for 29 (18%), by 1.12 eV at most, and only a higher one for 25. It found one for 1 of the 2 that had none.", "In 14 random cases with no spin in the narrower cells, VASP's r²SCAN+rVV10 gave the saddles' heights over their two ends within 0.008 eV of this program's on average (1.0% of their mean size), and 0.04 eV at worst."], "search": "The learned potential PET-MAD relaxed 121 starts, and then 64 changes to the lowest. Some were set aside, as it broke up (2 starts); one of the slab's atoms left its site (2 starts); a spectator rose out of contact with the slab (2 starts). Another learned potential relaxed the lowest again. DFT relaxed 5 of the proposed structures.", "reaction": "HCl(g) → HCl*", "its_energy_eV": {"covered": {"rev-vdW-DF2": -0.19, "r²SCAN+rVV10": -0.2, "optB88-vdW": -0.24, "RPBE": 0.03, "range": "0.27 eV, 164% of their mean size (0.05 eV without RPBE)", "signs": "too near zero to tell"}, "clean": {"rev-vdW-DF2": -0.2, "r²SCAN+rVV10": -0.2, "optB88-vdW": -0.23, "RPBE": 0.01}}, "rise_from_the_clean_face_eV": {"rev-vdW-DF2": 0.01, "r²SCAN+rVV10": -0.01, "optB88-vdW": -0.01, "RPBE": 0.02, "range": "0.03 eV, of values near zero (0.02 eV without RPBE)", "signs": "too near zero to tell"}, "in_rev-vdW-DF2": {"bonded": "it lies clear of the slab", "bonded_on_the_clean_face": "no bond to the slab", "bonds_to_the_slab_Å": "none, and the nearest contact is 3.75 Å", "own_bonds_Å": {"Cl1–H2": 1.3}, "bader_charge_e": -0.01, "bader_charges_e": {"Cl1": -0.3, "H2": 0.29}, "work_function_eV": {"the_layer_alone": 5.68, "with_it": 5.97}, "wavenumbers_cm-1": "20 42 56 223 272 2733", "to_the_nearest_spectators_Å": ["H2–Cl(l) 2.45", "Cl1–Cl(l) 3.73", "Cl1–Cl(l) 3.76"], "structure_Å": "Cl1 0.00 0.00 4.26; H2 -0.55 -0.81 3.41; Cl(l) -1.47 -2.60 2.01; Cl(l) -1.87 1.51 1.41; Cl(l) 1.64 1.63 1.30"}, "notes_on_the_results": {"doubts": ["HCl*, with the layer, moves an atom of the slab by about 1.05 Å, so it doesn't simply lie on the face as that was cut."]}, "run_times": ["a search for a fragment's layers with the learned potential PET-MAD (126 atoms): 3,204 s on 16 vCPUs (AMD EPYC).", "anneals by molecular dynamics, and relaxations with a learned potential, and not DFT (119 atoms): 71 s on one shared H100.", "relaxations with a learned potential, and not DFT, 2 runs (119 to 121 atoms): 1 s each on one shared H100.", "rev-vdW-DF2 relaxation of a slab in our DFT code, 9 runs (119 to 121 atoms): 93 to 222 s each on 16 vCPUs (AMD EPYC, Intel Xeon).", "rev-vdW-DF2 single point on a slab in our DFT code, with a search for lower electronic states, 4 runs (119 to 121 atoms): 76 to 462 s each on 16 vCPUs (AMD EPYC, Intel Xeon).", "a search for a fragment's poses with the learned potential PET-MAD (110 atoms): 308 s on 16 vCPUs (AMD EPYC).", "a search for a fragment's poses among spectators with the learned potential PET-MAD (121 atoms): 1,014 s on 16 vCPUs (Intel Xeon).", "r²SCAN+rVV10 single point on a slab in our DFT code, with a search for lower electronic states, 2 runs (119 to 121 atoms): 201 to 258 s each on 16 vCPUs (AMD EPYC).", "optB88-vdW single point on a slab in our DFT code, with a search for lower electronic states, 2 runs (119 to 121 atoms): 74 to 114 s each on 16 vCPUs (AMD EPYC, Intel Xeon).", "RPBE single point on a slab in our DFT code, with a search for lower electronic states, 2 runs (119 to 121 atoms): 58 to 177 s each on 16 vCPUs (AMD EPYC, Intel Xeon).", "rev-vdW-DF2 force constants of an adsorbate by finite differences in our DFT code (121 atoms): 214 s on 16 vCPUs (AMD EPYC)."]}